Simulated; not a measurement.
{"formula": "SrAu4Ge2", "space_group": "C2/m", "property": "relaxed structure and formation energy", "method": {"name": "r²SCAN", "program": "dft", "known_error": "On alloys and other crystals with few anions or none in our tests, it missed measured formation enthalpies by 0.05 eV per atom and volumes by 1.5% on average. Its competing phases and elements may have used any of our builds. Put on one zero, their energies agreed within 0.13 meV per atom in nine of ten, but about one magnetic run in fifty ended in another state."}, "notes": ["A learned potential took the relaxation's first steps, and DFT finished it. No distortion of lower symmetry was looked for, except any that an order of spins or orbitals brings, so the crystal may be unstable against one.", "The values with spin–orbit coupling rest on a further run, with no atom moved. All the others leave it out.", "The hull is built from a list of measured and predicted phases of these elements, in the same method. Most of those were relaxed by a learned potential and then loosely by DFT, which in a few left the potential's cell as it was.", "In our tests the cohesive energies of 22 transition metals missed by 0.4 eV per atom on average, and a compound carries its elements' errors in proportion.", "The states at the Fermi level are averaged over about 0.1 eV.", "The formation energy is relative to fcc Sr (ferromagnetic in r²SCAN, unlike the real metal; the moments lower that metal by about 8 meV per Sr atom), fcc Au and diamond Ge.", "Our list of phases has no other structure of this formula, so none was compared."], "structure": {"cell": {"a": 7.334, "b": 6.252, "c": 6.827, "beta": 105.66}, "sites": [["Sr", "2a", 0, 0, 0], ["Au", "8j", 0.1657, 0.2377, 0.6659], ["Ge", "4i", 0.4599, 0, 0.7999]], "relaxed_in": "r²SCAN", "before_relaxation": {"source": "a calculated one from the Alexandria database", "space_group": "C2/m", "cell": {"a": 7.457, "b": 6.292, "c": 6.907, "beta": 105.78}, "sites": [["Sr", "2a", 0, 0, 0], ["Au", "8j", 0.1664, 0.2429, 0.6667], ["Ge", "4i", 0.4557, 0, 0.7998]]}}, "values": {"formation_energy_eV_per_atom": -0.369, "energy_above_hull_meV_per_atom": 36, "cohesive_energy_eV_per_atom": 3.69, "band_gap_eV": 0.0, "states_at_fermi_level_per_eV_per_atom": 0.2, "unenhanced_sommerfeld_coefficient_mJ_per_K2_per_mol_of_atoms": 0.48, "density_g_per_cm3": 11.25, "volume_Å3_per_atom": 21.53, "magnetic_order": "none", "formation_energy_with_spin_orbit_eV_per_atom": -0.362, "band_gap_with_spin_orbit_eV": 0.0, "states_at_fermi_level_with_spin_orbit_per_eV_per_atom": 0.2, "dimensions_of_bonding": 3, "is_polar": false, "nearest_neighbours_Å": {"Au–Ge": 2.56, "Sr–Au": 3.22}, "neighbours": {"Sr": "8 Au (4 at 3.22 and 4 at 3.30 Å) and 4 Ge at 3.39 Å [2 more Ge at 3.83 Å]", "Au": "2 Ge at 2.56 and 2.58 Å (140° apart), 4 Au at 2.84 to 3.28 Å and 2 Sr at 3.22 and 3.30 Å", "Ge": "4 Au (2 at 2.56 and 2 at 2.58 Å), 1 Ge at 2.63 Å and 2 Sr at 3.39 Å [1 more Sr at 3.83 Å]"}, "lowest_mixture_of_other_formulas": [{"formula": "SrAu5", "space_group": "P6/mmm", "share_of_atoms": 0.429, "formation_energy_eV_per_atom": -0.482, "structure_is_from": "the Materials Project"}, {"formula": "SrAu3Ge", "space_group": "P4/nmm", "share_of_atoms": 0.357, "formation_energy_eV_per_atom": -0.554, "structure_is_from": "the Materials Project"}, {"formula": "Ge", "share_of_atoms": 0.214}], "energy_above_that_mixture_meV_per_atom": 36}, "notes_on_the_results": {"notes": ["The relaxed crystal is itself among the listed phases, one from Alexandria.", "No lower state came from starting with parallel spins.", "Its electrons could fill whole bands, but these overlap the next by at least 1.48 eV."]}, "run_times": {"relaxation_and_ground_state": ["The learned potential PET-MAD, first guess at the structure, which DFT may not use (7 atoms): 11 s on 4 vCPUs (AMD EPYC).", "r²SCAN single point, 4 runs (7 atoms): from 10 s (240 k-points, light settings) to 20 s (240 k-points, spin-polarised, light settings) on 4 vCPUs (AMD EPYC), summing to 60 s.", "r²SCAN single point (7 atoms, 600 k-points): 11 s on 16 vCPUs (AMD EPYC).", "r²SCAN relaxation (7 atoms, 300 k-points, 8 steps): 26 s on 16 vCPUs (AMD EPYC).", "r²SCAN single point with band energies (7 atoms, 320 k-points, bands at 417 k-points): 12 s on 16 vCPUs (AMD EPYC).", "r²SCAN single point with density of states (7 atoms, 147 k-points, 1,176-point k-mesh for the density of states): 8 s on 16 vCPUs (AMD EPYC).", "r²SCAN+SOC single point with density of states (7 atoms, 147 k-points, 1,176-point k-mesh for the density of states): 38 s on 16 vCPUs (AMD EPYC).", "Together these used 30 vCPU-minutes."]}}